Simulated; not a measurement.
{"material": "amorphous Si₂Ta₂O₉ on Ge", "family": "amorphous insulators on silicon, germanium and other cubic channels", "design": {"channel": "Ge", "host": "Si", "guest": "Ta", "share": 0.5, "nitrogen": 0}, "what": "one periodic stack of amorphous Si₂Ta₂O₉ and Ge(001), with two interfaces", "formula": "Ta20Ge88O106Si20", "method": "A stack is periodic, with two abrupt interfaces on Ge(001), and has no native oxide, interlayer, hydrogen or fixed charge. The insulator has just enough extra anions to take the electrons of the faces' cut bonds. The insulator was melted and quenched between the faces by the learned potential PET-MAD, with every mass set to 25 u, under restraints that keep the channel whole, its back bonds free of anions, the anions apart and the film unpolarised. Then r²SCAN relaxed it for up to about eight steps at one k-point, with the channel's inner planes held, and lined up the two sides by the potentials at their atoms. The insulator's edges are medians over 6 cells of the glass alone, which PET-MAD quenched and r²SCAN relaxed. They are from PBE0 with 1/ε∞ of exact exchange, in one snapshot of PET-MAD's zero-point and 300 K vibrations. The channel's edges are HSE06's at r²SCAN's lattice, with the valence edge raised as spin–orbit coupling raises r²SCAN's. The code is our DFT code, but for the channel's lattice and spin–orbit shift and the glass's ε∞, which are VASP's.", "check_against_measurements": {"summary": "This method failed its check, against internal photoemission from one group on 12 channels and photoemission from seven groups on silicon. Between channels, a change in the insulator's conduction edge over the channel's valence edge was 0.68 eV off (root mean square), where 0.5 was allowed and predicting no change gives 0.70. A change of insulator was 0.69 eV off for electrons, against 0.64, and 0.87 for holes, against 0.92. Without silica, both were about twice as far off as predicting no change. Against internal photoemission, the conduction edges of insulators other than silica lay 0.5 eV too low on silicon, on average, and 0.5 eV too high on germanium. Barriers for holes were 0.7 eV too high on average, and Al₂O₃'s and HfO₂'s on silicon 0.9 to 2.3 eV too high. Nine of the alloy channels weren't compared, SiGe among them. The channel's gap, which the barrier for electrons subtracts, is unchecked, as are the density, the permittivity and the bonds.", "properties": {}}, "caveats": ["The potential feels no long-range field, and it sets where the ions near the interface end up, and so the interface's dipole. Melting eight pairs again in r²SCAN moved their mean barriers by up to 0.7 eV, and the standard errors leave that out.", "A stack has a gap if r²SCAN gives it over 0.3 eV at its one k-point. The others are averaged in, and the mean is unsound if they are the majority.", "By our own rule, a cell is partly crystallised if its cations' strongest Bragg peak is over half a perfect crystal's. Glassy ones have 0.15 to 0.4 of it, and some lie between.", "The hybrid's gaps of these glasses can miss those of real films by about 2 eV either way. Silica's is 9.9 eV against a measured 8.9 (Afanas'ev and Stesmans, 2000)."], "this_stack": {"electron_barrier_ev": 1.962, "hole_barrier_ev": 4.177, "r2scan_gap_at_one_k_point_ev": 0.752}, "mean_of_all_stacks": {"electron_barrier_ev": 1.93, "hole_barrier_ev": 4.209, "percent_with_a_gap": 100.0}, "partly_crystallised": false, "strongest_bragg_peak_of_the_cations": 0.184, "mean_atom_of_the_channel_faces": {"bonds_to_insulator_anions": 2.125, "bonds_to_insulator_cations": 0.0, "bonds_along_the_face": 0.0, "share_with_under_four_bonds": 0.0}, "largest_force_left_ev_angstrom": 0.105, "quench_ps": 13.8, "structure_from_learned_potential": {"lattice_angstrom": [[11.361, 0.0, 0.0], [0.0, 11.361, 0.0], [0.0, 0.0, 34.107]], "sites_fractional": [["Ge", 0.9613, 0.9672, 0.4138], ["Ge", 0.2648, 0.2591, 0.4186], ["Ge", 0.0158, 0.5037, 0.4287], ["Ge", 0.2659, 0.7796, 0.4096], ["Ge", 0.4929, 0.9701, 0.416], ["Ge", 0.7134, 0.2697, 0.4039], ["Ge", 0.443, 0.4949, 0.4324], ["Ge", 0.7722, 0.7465, 0.4165], ["Ge", 0.1136, 0.3666, 0.3798], ["Ge", 0.3827, 0.1217, 0.3774], ["Ge", 0.1176, 0.8809, 0.3717], ["Ge", 0.3735, 0.6192, 0.3756], ["Ge", 0.5909, 0.4019, 0.3673], ["Ge", 0.8574, 0.1255, 0.3764], ["Ge", 0.6292, 0.8585, 0.3753], ["Ge", 0.8934, 0.6188, 0.3758], ["Ge", 0.9942, 0.2438, 0.3351], ["Ge", 0.2513, 0.0055, 0.3339], ["Ge", 0.0009, 0.7489, 0.332], ["Ge", 0.2426, 0.4939, 0.3356], ["Ge", 0.4955, 0.2473, 0.3314], ["Ge", 0.7446, 0.9946, 0.3337], ["Ge", 0.4992, 0.7427, 0.3335], ["Ge", 0.7534, 0.5016, 0.3332], ["Ge", 0.125, 0.125, 0.2915], ["Ge", 0.375, 0.375, 0.2915], ["Ge", 0.125, 0.625, 0.2915], ["Ge", 0.375, 0.875, 0.2915], ["Ge", 0.625, 0.125, 0.2915], ["Ge", 0.875, 0.375, 0.2915], ["Ge", 0.625, 0.625, 0.2915], ["Ge", 0.875, 0.875, 0.2915], ["Ge", 0.0, 0.0, 0.2498], ["Ge", 0.25, 0.25, 0.2498], ["Ge", 0.0, 0.5, 0.2498], ["Ge", 0.25, 0.75, 0.2498], ["Ge", 0.5, 0.0, 0.2498], ["Ge", 0.75, 0.25, 0.2498], ["Ge", 0.5, 0.5, 0.2498], ["Ge", 0.75, 0.75, 0.2498], ["Ge", 0.125, 0.375, 0.2082], ["Ge", 0.375, 0.125, 0.2082], ["Ge", 0.125, 0.875, 0.2082], ["Ge", 0.375, 0.625, 0.2082], ["Ge", 0.625, 0.375, 0.2082], ["Ge", 0.875, 0.125, 0.2082], ["Ge", 0.625, 0.875, 0.2082], ["Ge", 0.875, 0.625, 0.2082], ["Ge", 0.0, 0.25, 0.1665], ["Ge", 0.25, 0.0, 0.1665], ["Ge", 0.0, 0.75, 0.1665], ["Ge", 0.25, 0.5, 0.1665], ["Ge", 0.5, 0.25, 0.1665], ["Ge", 0.75, 0.0, 0.1665], ["Ge", 0.5, 0.75, 0.1665], ["Ge", 0.75, 0.5, 0.1665], ["Ge", 0.125, 0.125, 0.1249], ["Ge", 0.375, 0.375, 0.1249], ["Ge", 0.125, 0.625, 0.1249], ["Ge", 0.375, 0.875, 0.1249], ["Ge", 0.625, 0.125, 0.1249], ["Ge", 0.875, 0.375, 0.1249], ["Ge", 0.625, 0.625, 0.1249], ["Ge", 0.875, 0.875, 0.1249], ["Ge", 0.9963, 0.0003, 0.0838], ["Ge", 0.248, 0.2572, 0.0843], ["Ge", 0.9949, 0.504, 0.0798], ["Ge", 0.2581, 0.7441, 0.0833], ["Ge", 0.4948, 0.0026, 0.0838], ["Ge", 0.7546, 0.2529, 0.0842], ["Ge", 0.4992, 0.4993, 0.0819], ["Ge", 0.7566, 0.7464, 0.0809], ["Ge", 0.1229, 0.3726, 0.0403], ["Ge", 0.3831, 0.1453, 0.0445], ["Ge", 0.1328, 0.8778, 0.0471], ["Ge", 0.3748, 0.6177, 0.0368], ["Ge", 0.6417, 0.3856, 0.0435], ["Ge", 0.8788, 0.1324, 0.042], ["Ge", 0.6182, 0.8732, 0.0441], ["Ge", 0.8933, 0.6417, 0.033], ["Ge", 0.0272, 0.2253, 0.9973], ["Ge", 0.2395, 0.0297, 0.0107], ["Ge", 0.0854, 0.7412, 0.9933], ["Ge", 0.2297, 0.5009, 0.995], ["Ge", 0.5357, 0.2461, 0.004], ["Ge", 0.7193, 0.0292, 0.009], ["Ge", 0.5275, 0.7273, 0.9989], ["Ge", 0.7401, 0.5233, 0.9964], ["O", 0.1963, 0.2991, 0.8048], ["O", 0.4488, 0.337, 0.6303], ["O", 0.3841, 0.0063, 0.6147], ["O", 0.858, 0.5644, 0.8938], ["O", 0.1861, 0.2067, 0.4646], ["O", 0.8354, 0.3298, 0.8901], ["O", 0.4997, 0.3435, 0.9651], ["O", 0.1362, 0.1668, 0.8945], ["O", 0.4625, 0.8345, 0.8069], ["O", 0.0169, 0.6068, 0.6904], ["O", 0.6608, 0.0884, 0.8123], ["Ta", 0.9225, 0.172, 0.6512], ["Ta", 0.7907, 0.6193, 0.7948], ["O", 0.4608, 0.1814, 0.688], ["O", 0.6102, 0.91, 0.5401], ["Ta", 0.4073, 0.3843, 0.5771], ["O", 0.1871, 0.0276, 0.8137], ["Ta", 0.5136, 0.1354, 0.8338], ["O", 0.4774, 0.7726, 0.7342], ["O", 0.7237, 0.9966, 0.6836], ["O", 0.9836, 0.2646, 0.9494], ["O", 0.2796, 0.6748, 0.7053], ["O", 0.8689, 0.8592, 0.4358], ["Ta", 0.9026, 0.9209, 0.9331], ["O", 0.9481, 0.0508, 0.6878], ["Ta", 0.9704, 0.2297, 0.8944], ["O", 0.2821, 0.4232, 0.9529], ["Si", 0.6697, 0.8336, 0.5739], ["Ta", 0.406, 0.171, 0.6325], ["O", 0.8381, 0.7961, 0.9057], ["O", 0.4144, 0.0527, 0.7996], ["O", 0.5763, 0.4512, 0.456], ["Si", 0.4502, 0.515, 0.7784], ["Si", 0.0629, 0.0821, 0.5722], ["O", 0.9178, 0.0631, 0.9071], ["O", 0.2446, 0.8355, 0.5779], ["O", 0.6221, 0.7042, 0.5835], ["O", 0.3557, 0.2032, 0.9324], ["O", 0.6475, 0.1726, 0.7412], ["O", 0.2712, 0.8419, 0.7578], ["O", 0.4768, 0.7831, 0.9521], ["Si", 0.6987, 0.0229, 0.6365], ["O", 0.1061, 0.5893, 0.979], ["O", 0.8205, 0.027, 0.753], ["O", 0.661, 0.7268, 0.7842], ["O", 0.2169, 0.2676, 0.7273], ["O", 0.7866, 0.244, 0.669], ["O", 0.4588, 0.3692, 0.5233], ["O", 0.791, 0.949, 0.9701], ["O", 0.6217, 0.1596, 0.5277], ["O", 0.7989, 0.3913, 0.4241], ["Ta", 0.3096, 0.9103, 0.8058], ["O", 0.0469, 0.1319, 0.5262], ["Ta", 0.5197, 0.031, 0.5123], ["Si", 0.1751, 0.7069, 0.8674], ["O", 0.278, 0.4856, 0.5792], ["O", 0.7735, 0.5389, 0.6712], ["O", 0.6002, 0.1288, 0.6366], ["Si", 0.3688, 0.1043, 0.8986], ["O", 0.6414, 0.2152, 0.4453], ["O", 0.8069, 0.8061, 0.5612], ["Si", 0.2426, 0.3566, 0.7629], ["O", 0.3641, 0.8882, 0.4268], ["O", 0.609, 0.9424, 0.7571], ["Ta", 0.1542, 0.1682, 0.8398], ["Ta", 0.6195, 0.2266, 0.6898], ["O", 0.8221, 0.067, 0.6189], ["O", 0.6585, 0.9048, 0.6149], ["O", 0.6065, 0.3857, 0.6921], ["Ta", 0.2366, 0.6646, 0.5758], ["Si", 0.1808, 0.2853, 0.6814], ["O", 0.5462, 0.5402, 0.744], ["O", 0.241, 0.7698, 0.9802], ["O", 0.379, 0.9771, 0.5362], ["O", 0.2207, 0.8043, 0.8361], ["O", 0.2003, 0.0611, 0.575], ["Si", 0.845, 0.9731, 0.7095], ["Ta", 0.6197, 0.5604, 0.6921], ["O", 0.9893, 0.1623, 0.8394], ["Ta", 0.3279, 0.8419, 0.9404], ["O", 0.2218, 0.637, 0.5218], ["O", 0.8428, 0.723, 0.8362], ["Si", 0.53, 0.4221, 0.8595], ["O", 0.1882, 0.5773, 0.8471], ["O", 0.0375, 0.7179, 0.8799], ["Ta", 0.1694, 0.5819, 0.6784], ["Si", 0.3892, 0.3445, 0.9348], ["O", 0.153, 0.5213, 0.4538], ["Si", 0.5215, 0.6219, 0.6016], ["O", 0.7199, 0.6511, 0.4544], ["O", 0.2609, 0.7295, 0.904], ["O", 0.0307, 0.8461, 0.9561], ["O", 0.1246, 0.1075, 0.986], ["Ta", 0.7539, 0.4852, 0.4671], ["O", 0.8855, 0.8393, 0.7111], ["Si", 0.8964, 0.6922, 0.8778], ["O", 0.1798, 0.6435, 0.63], ["O", 0.7664, 0.4466, 0.9522], ["Ta", 0.0939, 0.4654, 0.8216], ["O", 0.3809, 0.2145, 0.5775], ["O", 0.0333, 0.022, 0.4583], ["O", 0.354, 0.6224, 0.7756], ["O", 0.5114, 0.0834, 0.886], ["Si", 0.0943, 0.1204, 0.4831], ["O", 0.922, 0.5107, 0.4708], ["O", 0.3197, 0.9701, 0.8998], ["O", 0.6864, 0.7125, 0.7017], ["O", 0.6443, 0.4632, 0.8843], ["O", 0.0115, 0.1783, 0.6016], ["O", 0.4857, 0.5095, 0.8247], ["O", 0.7157, 0.3804, 0.5067], ["O", 0.5255, 0.6052, 0.6497], ["O", 0.3792, 0.3936, 0.7663], ["Ta", 0.8523, 0.6804, 0.6931], ["Si", 0.6869, 0.0568, 0.7664], ["Ta", 0.9466, 0.801, 0.5895], ["O", 0.6347, 0.6296, 0.9805], ["O", 0.5351, 0.4948, 0.5822], ["O", 0.154, 0.4693, 0.766], ["O", 0.2015, 0.7429, 0.4551], ["O", 0.3747, 0.3539, 0.4367], ["O", 0.373, 0.5814, 0.4691], ["O", 0.2134, 0.4244, 0.6733], ["O", 0.3329, 0.9783, 0.9735], ["O", 0.8577, 0.613, 0.7437], ["Si", 0.2363, 0.6182, 0.4755], ["O", 0.7218, 0.4878, 0.8072], ["Si", 0.7735, 0.4523, 0.9046], ["O", 0.4269, 0.3996, 0.8926], ["O", 0.3335, 0.1688, 0.8572], ["Si", 0.5601, 0.8164, 0.7712], ["O", 0.0416, 0.2716, 0.6743], ["O", 0.9587, 0.5384, 0.8122], ["Ta", 0.5655, 0.281, 0.4927], ["O", 0.4461, 0.1601, 0.4845], ["O", 0.251, 0.1983, 0.6524], ["O", 0.0522, 0.6953, 0.5709], ["O", 0.902, 0.7523, 0.6387], ["Si", 0.3056, 0.9649, 0.5773], ["O", 0.5444, 0.2961, 0.8365], ["O", 0.3972, 0.6811, 0.5906], ["O", 0.5576, 0.9643, 0.4633], ["O", 0.0024, 0.9539, 0.5783], ["O", 0.6274, 0.1319, 0.9841], ["Si", 0.3469, 0.7257, 0.7432], ["O", 0.0599, 0.3608, 0.8633]]}, "structure_after_r2scan": {"lattice_angstrom": [[11.361, 0.0, 0.0], [0.0, 11.361, 0.0], [0.0, 0.0, 34.107]], "sites_fractional": [["Ge", 0.9565, 0.9706, 0.413], ["Ge", 0.2673, 0.2621, 0.4189], ["Ge", 0.0158, 0.5065, 0.4268], ["Ge", 0.2606, 0.7863, 0.4103], ["Ge", 0.4907, 0.9711, 0.4145], ["Ge", 0.7081, 0.2709, 0.4016], ["Ge", 0.4405, 0.5, 0.4321], ["Ge", 0.7726, 0.747, 0.4157], ["Ge", 0.1148, 0.3663, 0.3801], ["Ge", 0.3842, 0.1261, 0.3775], ["Ge", 0.1142, 0.8854, 0.3716], ["Ge", 0.367, 0.6243, 0.3768], ["Ge", 0.5875, 0.408, 0.3667], ["Ge", 0.854, 0.1269, 0.3759], ["Ge", 0.6276, 0.8583, 0.3752], ["Ge", 0.8927, 0.6203, 0.3752], ["Ge", 0.9947, 0.2435, 0.3348], ["Ge", 0.2525, 0.0074, 0.3337], ["Ge", 0.0015, 0.7499, 0.3315], ["Ge", 0.2426, 0.4944, 0.3355], ["Ge", 0.498, 0.2499, 0.3306], ["Ge", 0.7438, 0.9935, 0.333], ["Ge", 0.4975, 0.7415, 0.3334], ["Ge", 0.7531, 0.5003, 0.3325], ["Ge", 0.125, 0.125, 0.2915], ["Ge", 0.375, 0.375, 0.2915], ["Ge", 0.125, 0.625, 0.2915], ["Ge", 0.375, 0.875, 0.2915], ["Ge", 0.625, 0.125, 0.2915], ["Ge", 0.875, 0.375, 0.2915], ["Ge", 0.625, 0.625, 0.2915], ["Ge", 0.875, 0.875, 0.2915], ["Ge", 0.0, 0.0, 0.2498], ["Ge", 0.25, 0.25, 0.2498], ["Ge", 0.0, 0.5, 0.2498], ["Ge", 0.25, 0.75, 0.2498], ["Ge", 0.5, 0.0, 0.2498], ["Ge", 0.75, 0.25, 0.2498], ["Ge", 0.5, 0.5, 0.2498], ["Ge", 0.75, 0.75, 0.2498], ["Ge", 0.125, 0.375, 0.2082], ["Ge", 0.375, 0.125, 0.2082], ["Ge", 0.125, 0.875, 0.2082], ["Ge", 0.375, 0.625, 0.2082], ["Ge", 0.625, 0.375, 0.2082], ["Ge", 0.875, 0.125, 0.2082], ["Ge", 0.625, 0.875, 0.2082], ["Ge", 0.875, 0.625, 0.2082], ["Ge", 0.0, 0.25, 0.1665], ["Ge", 0.25, 0.0, 0.1665], ["Ge", 0.0, 0.75, 0.1665], ["Ge", 0.25, 0.5, 0.1665], ["Ge", 0.5, 0.25, 0.1665], ["Ge", 0.75, 0.0, 0.1665], ["Ge", 0.5, 0.75, 0.1665], ["Ge", 0.75, 0.5, 0.1665], ["Ge", 0.125, 0.125, 0.1249], ["Ge", 0.375, 0.375, 0.1249], ["Ge", 0.125, 0.625, 0.1249], ["Ge", 0.375, 0.875, 0.1249], ["Ge", 0.625, 0.125, 0.1249], ["Ge", 0.875, 0.375, 0.1249], ["Ge", 0.625, 0.625, 0.1249], ["Ge", 0.875, 0.875, 0.1249], ["Ge", 0.9953, 0.0011, 0.0836], ["Ge", 0.2472, 0.2574, 0.0847], ["Ge", 0.9934, 0.5054, 0.0804], ["Ge", 0.2559, 0.7457, 0.0836], ["Ge", 0.4934, 0.0042, 0.0845], ["Ge", 0.7541, 0.2531, 0.084], ["Ge", 0.4982, 0.5002, 0.0823], ["Ge", 0.7551, 0.7483, 0.0812], ["Ge", 0.1221, 0.3746, 0.041], ["Ge", 0.3816, 0.146, 0.0446], ["Ge", 0.1331, 0.8799, 0.0468], ["Ge", 0.3716, 0.6189, 0.0372], ["Ge", 0.6401, 0.387, 0.0437], ["Ge", 0.8755, 0.1305, 0.0405], ["Ge", 0.6155, 0.8751, 0.0444], ["Ge", 0.8911, 0.6431, 0.0334], ["Ge", 0.0273, 0.2269, 0.9985], ["Ge", 0.2394, 0.031, 0.0105], ["Ge", 0.0747, 0.7439, 0.9952], ["Ge", 0.2271, 0.5032, 0.9954], ["Ge", 0.5315, 0.2503, 0.0048], ["Ge", 0.7118, 0.0302, 0.0083], ["Ge", 0.5231, 0.7293, 0.0005], ["Ge", 0.7373, 0.527, 0.998], ["O", 0.1933, 0.3021, 0.8055], ["O", 0.4522, 0.3349, 0.6302], ["O", 0.3841, 0.0046, 0.6153], ["O", 0.8549, 0.5726, 0.8938], ["O", 0.1844, 0.2088, 0.4636], ["O", 0.8369, 0.3366, 0.8917], ["O", 0.4968, 0.3477, 0.9656], ["O", 0.1378, 0.1707, 0.8954], ["O", 0.4626, 0.8359, 0.8072], ["O", 0.0173, 0.6103, 0.6905], ["O", 0.6637, 0.0911, 0.8128], ["Ta", 0.9242, 0.1673, 0.651], ["Ta", 0.7899, 0.6141, 0.7935], ["O", 0.4633, 0.1831, 0.6885], ["O", 0.6134, 0.9144, 0.5393], ["Ta", 0.4073, 0.3836, 0.5765], ["O", 0.1881, 0.0308, 0.8137], ["Ta", 0.5152, 0.138, 0.834], ["O", 0.4778, 0.7745, 0.7342], ["O", 0.7244, 0.9915, 0.6837], ["O", 0.9886, 0.2723, 0.9503], ["O", 0.2782, 0.6767, 0.7058], ["O", 0.8669, 0.8615, 0.4352], ["Ta", 0.8888, 0.9262, 0.9333], ["O", 0.9491, 0.044, 0.6871], ["Ta", 0.9712, 0.2348, 0.8962], ["O", 0.2795, 0.4256, 0.9529], ["Si", 0.6698, 0.8346, 0.5727], ["Ta", 0.4083, 0.1695, 0.6328], ["O", 0.8342, 0.807, 0.9012], ["O", 0.4172, 0.0554, 0.7996], ["O", 0.5733, 0.4556, 0.4563], ["Si", 0.4483, 0.5177, 0.7782], ["Si", 0.0649, 0.0813, 0.5717], ["O", 0.9154, 0.0728, 0.9102], ["O", 0.2436, 0.8345, 0.5783], ["O", 0.6199, 0.7052, 0.5816], ["O", 0.3557, 0.2066, 0.9319], ["O", 0.6489, 0.1713, 0.7412], ["O", 0.2731, 0.8472, 0.7578], ["O", 0.4711, 0.7833, 0.9537], ["Si", 0.6991, 0.0194, 0.6369], ["O", 0.1035, 0.592, 0.9808], ["O", 0.8224, 0.0278, 0.7529], ["O", 0.6584, 0.7224, 0.7841], ["O", 0.2181, 0.2643, 0.7286], ["O", 0.7892, 0.24, 0.6692], ["O", 0.453, 0.3697, 0.523], ["O", 0.7657, 0.9484, 0.9666], ["O", 0.6176, 0.1634, 0.5243], ["O", 0.7953, 0.3883, 0.4236], ["Ta", 0.3103, 0.9133, 0.8061], ["O", 0.0504, 0.1299, 0.5259], ["Ta", 0.5186, 0.0327, 0.5109], ["Si", 0.1737, 0.7089, 0.8665], ["O", 0.2777, 0.4843, 0.5791], ["O", 0.7704, 0.5427, 0.6686], ["O", 0.601, 0.1259, 0.6372], ["Si", 0.3689, 0.1067, 0.8985], ["O", 0.6292, 0.2172, 0.4422], ["O", 0.8072, 0.8045, 0.5608], ["Si", 0.241, 0.3572, 0.7633], ["O", 0.3591, 0.8961, 0.4265], ["O", 0.6133, 0.9408, 0.7582], ["Ta", 0.1524, 0.1697, 0.8406], ["Ta", 0.6216, 0.2272, 0.69], ["O", 0.8226, 0.0631, 0.6191], ["O", 0.6581, 0.903, 0.6144], ["O", 0.6108, 0.3865, 0.6922], ["Ta", 0.2339, 0.6633, 0.5753], ["Si", 0.1818, 0.2826, 0.6827], ["O", 0.5415, 0.5405, 0.7428], ["O", 0.2264, 0.7793, 0.9768], ["O", 0.3816, 0.9752, 0.537], ["O", 0.2191, 0.8058, 0.8349], ["O", 0.202, 0.0603, 0.5757], ["Si", 0.8455, 0.9701, 0.7098], ["Ta", 0.6169, 0.5626, 0.6908], ["O", 0.9887, 0.1627, 0.8409], ["Ta", 0.3248, 0.8437, 0.9398], ["O", 0.2163, 0.6351, 0.5215], ["O", 0.8452, 0.7207, 0.8333], ["Si", 0.5294, 0.4252, 0.8595], ["O", 0.1846, 0.5791, 0.8462], ["O", 0.0358, 0.723, 0.8784], ["Ta", 0.1697, 0.5816, 0.6791], ["Si", 0.3876, 0.3482, 0.9349], ["O", 0.1541, 0.5277, 0.4513], ["Si", 0.52, 0.6226, 0.6], ["O", 0.7229, 0.6507, 0.4539], ["O", 0.2605, 0.7301, 0.9026], ["O", 0.0075, 0.8482, 0.9593], ["O", 0.1241, 0.1099, 0.9867], ["Ta", 0.7548, 0.4834, 0.466], ["O", 0.8832, 0.8354, 0.7133], ["Si", 0.8943, 0.6986, 0.8763], ["O", 0.1838, 0.6394, 0.6303], ["O", 0.7638, 0.4549, 0.9527], ["Ta", 0.0922, 0.4651, 0.8212], ["O", 0.3824, 0.213, 0.5779], ["O", 0.0271, 0.0289, 0.4571], ["O", 0.3531, 0.6262, 0.7759], ["O", 0.5123, 0.0868, 0.8862], ["Si", 0.0924, 0.1231, 0.482], ["O", 0.9236, 0.5063, 0.4694], ["O", 0.3198, 0.9721, 0.8982], ["O", 0.6845, 0.7125, 0.7015], ["O", 0.6442, 0.4666, 0.8841], ["O", 0.013, 0.1766, 0.6017], ["O", 0.4854, 0.5127, 0.8245], ["O", 0.7113, 0.3773, 0.5044], ["O", 0.5239, 0.6084, 0.6483], ["O", 0.3768, 0.3958, 0.7672], ["Ta", 0.8513, 0.6791, 0.6921], ["Si", 0.6891, 0.057, 0.7671], ["Ta", 0.9458, 0.8015, 0.5896], ["O", 0.6314, 0.633, 0.9824], ["O", 0.5351, 0.4934, 0.5822], ["O", 0.1521, 0.4694, 0.7651], ["O", 0.2006, 0.7503, 0.4567], ["O", 0.3775, 0.3549, 0.4392], ["O", 0.3715, 0.5866, 0.4693], ["O", 0.2107, 0.4226, 0.6751], ["O", 0.3293, 0.9824, 0.9718], ["O", 0.8531, 0.6053, 0.742], ["Si", 0.2347, 0.6228, 0.4748], ["O", 0.7191, 0.4843, 0.8066], ["Si", 0.7727, 0.459, 0.9053], ["O", 0.4266, 0.4034, 0.8927], ["O", 0.3341, 0.1716, 0.857], ["Si", 0.5605, 0.8158, 0.7716], ["O", 0.0431, 0.2639, 0.6759], ["O", 0.9549, 0.5326, 0.8108], ["Ta", 0.5556, 0.2843, 0.489], ["O", 0.4383, 0.1598, 0.4838], ["O", 0.254, 0.1976, 0.6535], ["O", 0.0502, 0.6929, 0.5721], ["O", 0.8992, 0.7577, 0.6394], ["Si", 0.3068, 0.9635, 0.5774], ["O", 0.544, 0.2993, 0.8365], ["O", 0.3961, 0.6804, 0.5883], ["O", 0.5568, 0.9672, 0.462], ["O", 0.0044, 0.9532, 0.5788], ["O", 0.6193, 0.1342, 0.9845], ["Si", 0.3464, 0.7294, 0.7433], ["O", 0.0597, 0.3629, 0.8639]]}, "definitions": "The barrier for holes is the channel's valence edge less the insulator's, and that for electrons is the insulator's conduction edge less the channel's. By our own rule, the glass's valence edge passes over one filled level for every 20 anions, which in oxides usually puts it 0.2 to 0.7 eV under the highest, and with nitrogen can put it further. Its conduction edge passes over up to as many empty levels that are spread over fewer than ten atoms.", "run_times": ["r²SCAN and HSE06 on the channel's crystal in our DFT code (8 atoms): 44 s on 16 vCPUs (Intel Xeon).", "melt, quench and vibrations of the glass with PET-MAD, 6 runs (104 atoms): 1,718 to 2,191 s each on 4 vCPUs (AMD EPYC).", "r²SCAN relaxation of the glass in our DFT code, 6 runs (104 atoms): 182 to 539 s each on 16 vCPUs (AMD EPYC, Intel Xeon).", "levels of the glass in our DFT code, once with HSE06 and twice with dielectric-dependent PBE0, 6 runs (104 atoms): 229 to 577 s each on 16 vCPUs (AMD EPYC, Intel Xeon).", "melt and quench of the insulator on the channel with PET-MAD, 10 runs (234 atoms): 741 to 1,506 s each on 16 vCPUs (AMD EPYC, Intel Xeon).", "r²SCAN relaxation of the stack in our DFT code, 10 runs (234 atoms): 200 to 891 s each on 16 vCPUs (AMD EPYC, Intel Xeon)."]}